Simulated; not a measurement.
{"formula": "Nb5Rh6Sn", "space_group": "Cmmm", "property": "magnetic ground state among collinear orders", "method": {"name": "r²SCAN", "program": "dft", "known_error": "On metals with no moment on V to Ni or in an f shell in our tests, it told rightly whether a magnet has a net moment or is an antiferromagnet in 4 of 7, gave moments to 7 of 18 that have no magnetic order, and made weak magnets' moments several times too large. Its competing phases and elements may have used any of our builds. Put on one zero, their energies agreed within 0.13 meV per atom in nine of ten, but about one magnetic run in fifty ended in another state."}, "notes": ["The moments are spins alone, and a site's is that within a sphere whose radius is about 0.4 of its atom's shortest bond.", "A label such as Nb3 counts that element's sites, in the structure's order.", "The values with spin–orbit coupling rest on a further run, with no atom moved and the spins started along c. All the others leave it out."], "caution": "Some of these results are doubtful; see the notes after them.", "structure": {"cell": {"a": 4.055, "b": 12.263, "c": 7.64}, "sites": [["Nb", "2a", 0, 0, 0], ["Nb", "4i", 0, 0.3314, 0], ["Nb", "4j", 0, 0.3311, 0.5], ["Rh", "4l", 0, 0.5, 0.2508], ["Rh", "8n", 0, 0.1684, 0.25], ["Sn", "2d", 0, 0, 0.5]], "relaxed_in": "r²SCAN", "starting_structure": "a calculated one from the Alexandria database"}, "values": {"magnetic_order": "antiferromagnetic", "kind_of_order_is_decided_in_this_method": false, "net_moment_μB_per_formula_unit": 0.0, "site_moments_μB": {"Nb3": [0.17, -0.17]}, "with_spin_orbit": {"sizes_of_spin_moments_μB": {"Nb": {"from": 0.0, "to": 0.18}}}, "without_it_on_the_same_k_points": {"sizes_of_spin_moments_μB": {"Nb": {"from": 0.0, "to": 0.18}}}, "list_of_orders": [{"order": "the ground state's order (spins opposed in all of the Nb3–Nb3 pairs at 4.14 Å and all at 7.63 Å)", "energy_meV_per_magnetic_atom": -1.3}, {"order": "parallel spins (0.1 μB on Nb)", "energy_meV_per_magnetic_atom": 0}, {"order": "no moments", "energy_meV_per_magnetic_atom": 0.2}, {"order": "spins opposed in none of the Nb3–Nb3 pairs at 4.14 Å and all at 7.63 Å", "energy_meV_per_magnetic_atom": 0.6}]}, "ground_state": {"method": "r²SCAN", "program": "dft", "energy_above_hull_meV_per_atom": 58}, "notes_on_the_results": {"notes": ["By their coarse meshes of k-points, the list's energies can be several meV off.", "The magnetic order is undecided, since the lowest states are too close to rank with confidence. One of them has a net moment of 0.3 μB per formula unit, and the values are for another. Spins are parallel out to 4.05 Å, and opposed in all of the Nb3–Nb3 pairs at 4.14 Å and in all at 5.80 Å. Only some starts reach its moments, and DFT often gives such a metal moments that the real one lacks, so this one's may not be real.", "This is the lowest state found from 13 collinear starts. The list's distances and energies, per magnetic atom, are from rougher runs with fewer k-points, on the structure relaxed from parallel spins. With the two compared states relaxed and with the full k-points, this state lies 1.0 meV per magnetic atom below parallel spins. The list leaves out further states, from +0.7 up. The atoms that count as magnetic here are 2/5 of the Nb."]}}